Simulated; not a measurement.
{"material": "TiGe2", "structure_type": "space group Fddd", "space_group": "Fddd (70)", "method": "Plane-wave PAW DFT, on a perfect, fully ordered crystal. r²SCAN, PBEsol and RPBE each relaxed it at 0 K within its space group, and searched its primitive cell for a lower electronic or magnetic state. Each keeps its own lattice. The main method is r²SCAN, whose lattice and moments any further method takes, with no such search. Spin–orbit coupling is left out unless it's named. The linearised Boltzmann equation was solved with harmonic phonons and their couplings from density-functional perturbation theory. It leaves out thermal expansion, anharmonicity, defects, and scattering by other electrons or by spins. A mean resistivity is that of the mean conductivity. A mean free path is the Fermi surface's ρλ over the resistivity, unless it's weighted by the current.", "lab_check": "This method missed its lab check. At room temperature the main method differed from the measured phonon-limited resistivities of 10 compounds by a factor of 1.6 on average (7 too low). Studies of one compound can differ by 70%. It differed from 16 less certain values, most of which include defects' resistance, by a factor of 1.9 on average (15 too low).", "conventional_cell_by_method": {"r²SCAN": {"a_A": 5.0338, "b_A": 8.6211, "c_A": 8.747}, "PBEsol": {"a_A": 4.9954, "b_A": 8.5295, "c_A": 8.7288}, "RPBE": {"a_A": 5.1169, "b_A": 8.742, "c_A": 8.8846}}, "primitive_cell_in_r²SCAN": {"vectors_A": [[0.0, 4.3106, 4.3735], [2.5169, 0.0, 4.3735], [2.5169, 4.3106, 0.0]], "fractional_sites": [["Ti", 0.75, 0.75, 0.75], ["Ti", 0.5, 0.5, 0.5], ["Ge", 0.0818, 0.4182, 0.0818], ["Ge", 0.4182, 0.0818, 0.4182], ["Ge", 0.1682, 0.8318, 0.1682], ["Ge", 0.8318, 0.1682, 0.8318]]}, "by_method": {"r²SCAN": {"resistivity_uohm_cm": {"295 K": {"along a": 12.7, "along b": 15.3, "along c": 13.4, "mean": 13.7}, "373 K": {"along a": 16.6, "along b": 20.0, "along c": 17.5, "mean": 17.9}, "673 K": {"along a": 31.3, "along b": 37.5, "along c": 33.1, "mean": 33.7}}, "at_295_K": {"mean_free_path_nm": {"along a": 10.0, "along b": 9.64, "along c": 11.5}, "current_weighted_mean_free_path_nm": {"along a": 10.9, "along b": 10.7, "along c": 12.6}}, "on_the_0_K_Fermi_surface": {"electron_phonon_coupling": 0.302, "transport_coupling": {"along a": 0.306, "along b": 0.348, "along c": 0.293}, "log_mean_phonon_meV": 20.4, "squared_plasma_energy_eV2": {"along a": 26.6, "along b": 25.1, "along c": 24.2}}}, "PBEsol": {"resistivity_uohm_cm": {"295 K": {"along a": 12.2, "along b": 14.3, "along c": 12.9, "mean": 13.1}, "373 K": {"along a": 15.9, "along b": 18.6, "along c": 16.9, "mean": 17.1}, "673 K": {"along a": 29.7, "along b": 34.7, "along c": 31.7, "mean": 31.9}}, "at_295_K": {"mean_free_path_nm": {"along a": 10.2, "along b": 10.0, "along c": 11.8}, "current_weighted_mean_free_path_nm": {"along a": 11.1, "along b": 11.2, "along c": 12.9}}, "on_the_0_K_Fermi_surface": {"electron_phonon_coupling": 0.271, "transport_coupling": {"along a": 0.278, "along b": 0.312, "along c": 0.263}, "log_mean_phonon_meV": 20.9, "squared_plasma_energy_eV2": {"along a": 25.2, "along b": 24.1, "along c": 22.6}}}, "RPBE": {"resistivity_uohm_cm": {"295 K": {"along a": 14.9, "along b": 17.7, "along c": 15.5, "mean": 15.9}, "373 K": {"along a": 19.4, "along b": 23.0, "along c": 20.2, "mean": 20.7}, "673 K": {"along a": 36.3, "along b": 43.0, "along c": 38.0, "mean": 38.9}}, "at_295_K": {"mean_free_path_nm": {"along a": 8.74, "along b": 8.53, "along c": 10.1}, "current_weighted_mean_free_path_nm": {"along a": 9.55, "along b": 9.48, "along c": 11.1}}, "on_the_0_K_Fermi_surface": {"electron_phonon_coupling": 0.306, "transport_coupling": {"along a": 0.308, "along b": 0.348, "along c": 0.295}, "log_mean_phonon_meV": 19.0, "squared_plasma_energy_eV2": {"along a": 23.1, "along b": 21.9, "along c": 21.2}}}}, "mean_resistivity_at_295_K": {"range_across_methods_as_percent_of_their_mean": 20.0, "over_copper's_in_the_same_functional": {"r²SCAN": 8.28, "PBEsol": 8.06, "RPBE": 8.54}}, "convergence_in_r²SCAN_at_295_K": {"meshes": {"electrons": [16, 16, 16], "phonons": [4, 4, 4], "scattering": [16, 16, 16]}, "compared_with": "only a scattering mesh of half the divisions", "largest_change_of_the_resistivity_along_an_axis_percent": 0.2}, "run_times": ["r²SCAN relaxation of the crystal, with a search for lower electronic states, in the DFT code (6 atoms): 149 s on 32 vCPUs (AMD EPYC 9755).", "PBEsol relaxation of the crystal, with a search for lower electronic states, in the DFT code (6 atoms): 165 s on 32 vCPUs (Intel Xeon).", "RPBE relaxation of the crystal, with a search for lower electronic states, in the DFT code (6 atoms): 65 s on 32 vCPUs (AMD EPYC).", "r²SCAN phonons and phonon-limited resistivity, in the DFT code (6 atoms): 271 s on one H100.", "PBEsol phonons and phonon-limited resistivity, in the DFT code, 2 runs (6 atoms): 906 to 1,050 s each on 32 vCPUs (AMD EPYC).", "RPBE phonons and phonon-limited resistivity, in the DFT code, 2 runs (6 atoms): 122 to 147 s each on one H100.", "r²SCAN phonons and phonon-limited resistivity, in the DFT code (6 atoms): 4,499 s on 32 vCPUs (AMD EPYC 9755)."]}